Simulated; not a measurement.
{"formula": "Sr5CrN5", "space_group": "C2/m", "property": "relaxed structure and formation energy", "method": {"name": "r²SCAN", "program": "dft", "known_error": "On compounds other than oxides and halides in our tests, it missed measured formation enthalpies by 0.06 eV per atom and volumes by 1.6% on average. Its competing phases and elements may have used any of our builds. Put on one zero, their energies agreed within 0.13 meV per atom in nine of ten, but about one magnetic run in fifty ended in another state."}, "notes": ["A learned potential took the relaxation's first steps, and DFT finished it. No distortion of lower symmetry was looked for, except any that an order of spins or orbitals brings, so the crystal may be unstable against one.", "The hull is built from a list of measured and predicted phases of these elements, in the same method. Most of those were relaxed by a learned potential and then loosely by DFT, which in a few left the potential's cell as it was.", "In our tests the cohesive energies of 22 transition metals missed by 0.4 eV per atom on average, and a compound carries its elements' errors in proportion.", "A label such as Sr1 counts that element's sites, in the structure's order.", "The formation energy is relative to fcc Sr (ferromagnetic in r²SCAN, unlike the real metal; the moments lower that metal by about 8 meV per Sr atom), antiferromagnetic bcc Cr and N₂ molecules.", "Our list of phases has no other structure of this formula, so none was compared."], "caution": "Some of these results are doubtful; see the notes after them.", "values": {"formation_energy_eV_per_atom": -0.972, "energy_above_hull_meV_per_atom": 2, "cohesive_energy_eV_per_atom": 4.28, "band_gap_eV": 0.35, "gap_is_direct": false, "least_direct_gap_eV": 0.54, "density_g_per_cm3": 3.96, "volume_Å3_per_atom": 21.33, "magnetic_order": "none", "dimensions_of_bonding": 3, "is_polar": false, "nearest_neighbours_Å": {"Cr–N": 1.73, "Sr–N": 2.51}, "neighbours": {"Sr1 and Sr4": "5 N at 2.51 to 2.79 Å", "Sr2": "7 N at 2.59 to 2.91 Å", "Sr3": "4 N (1 at 2.53, 1 at 2.54 and 2 at 2.62 Å) [SrN₄, with angles of 86, 91, 93 and 134°]", "Cr": "4 N (2 at 1.73 and 2 at 1.74 Å) [CrN₄ tetrahedron]", "N1": "6 Sr at 2.51 to 2.71 Å", "N2 and N3": "1 Cr at 1.73 to 1.74 Å and 5 Sr at 2.58 to 2.91 Å"}, "shortest_distances_of_other_pairs_Å": {"Sr–Cr": 3.18, "Sr–Sr": 3.3}, "lowest_mixture_of_other_formulas": [{"formula": "Sr3CrN4", "space_group": "Pbca", "share_of_atoms": 0.727, "formation_energy_eV_per_atom": -1.084, "structure_is_from": "the Materials Project"}, {"formula": "Sr2N", "space_group": "R-3m", "share_of_atoms": 0.273, "formation_energy_eV_per_atom": -0.683, "structure_is_from": "the Materials Project"}], "energy_above_that_mixture_meV_per_atom": 2}, "structure": {"cell": {"a": 10.031, "b": 11.181, "c": 8.948, "beta": 110.74}, "sites": [["Sr", "4i", 0.0748, 0, 0.1969], ["Sr", "4i", 0.337, 0, 0.0097], ["Sr", "4i", 0.3901, 0, 0.6137], ["Sr", "8j", 0.1728, 0.2687, 0.7586], ["Cr", "4g", 0, 0.243, 0], ["N", "4i", 0.3423, 0, 0.3147], ["N", "8j", 0.0663, 0.3333, 0.1691], ["N", "8j", 0.1326, 0.1495, 0.9855]], "relaxed_in": "r²SCAN", "before_relaxation": {"source": "a guess, made by putting other elements into another crystal's structure, and relaxing or resizing it with learned potentials", "space_group": "C2/m", "cell": {"a": 10.105, "b": 11.243, "c": 9.026, "beta": 110.81}, "sites": [["Sr", "4i", 0.0764, 0, 0.1966], ["Sr", "4i", 0.3372, 0, 0.0104], ["Sr", "4i", 0.3905, 0, 0.612], ["Sr", "8j", 0.1735, 0.2683, 0.7605], ["Cr", "4g", 0, 0.243, 0], ["N", "4i", 0.3426, 0, 0.3127], ["N", "8j", 0.066, 0.3334, 0.1675], ["N", "8j", 0.1321, 0.1495, 0.9853]]}}, "notes_on_the_results": {"notes": ["With a gap as narrow as this crystal's, r²SCAN can put the wrong valley lowest, as it does in Ge.", "Through its 4 to 7 N, each Sr shares faces with 1 to 5 Sr, edges with 3 to 4 Sr and 0 to 2 Cr, and corners with 5 to 10 Sr and 0 to 2 Cr. Through its 4 N, Cr shares edges with 8 Sr, and corners with 4 Sr.", "The relaxed crystal is itself among the listed phases, one built by analogy with a form of Ba₅CrN₅.", "No lower state came from starting with parallel or opposed spins.", "The band gap is indirect, from the zone-boundary point k = (0.5, 0.5, −0.5) to a point near k = (0, 0.66, 0). The least direct gap lies at a point near k = (0.33, 0.62, −0.13). Here k is in the reciprocal axes of the conventional cell.", "In r²SCAN, a gap as narrow as this crystal's is often half the real one, or less."]}, "run_times": {"relaxation_and_ground_state": ["The learned potential PET-OMat, first guess at the structure, which DFT may not use (22 atoms): 9 s on 4 vCPUs (AMD EPYC).", "r²SCAN single point, 12 runs: from 12 s (22 atoms, 45 k-points, spin-polarised, light settings) to 64 s (44 atoms, 50 k-points, spin-polarised, light settings) on 16 vCPUs, summing to 5.8 min.", "r²SCAN single point (22 atoms, 45 k-points, light settings): 13 s on 4 vCPUs (AMD EPYC).", "r²SCAN relaxation (22 atoms, 45 k-points, 6 steps): 15 s on 16 vCPUs (AMD EPYC).", "r²SCAN single point with band energies, 2 runs (22 atoms, 45 k-points): 15 s (bands at 46 k-points) and 26 s (bands at 108 k-points) on 16 vCPUs (AMD EPYC).", "Together these used 1.8 vCPU-hours."]}}